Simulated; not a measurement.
{"formula": "Zr2NbGa2", "space_group": "P4/mbm", "property": "electric field gradients and quadrupole couplings", "method": {"name": "r²SCAN", "program": "our DFT code", "known_error": "In our tests on 74 crystals, none a known magnet or with a U, 83 quadrupole couplings lay typically 10% from the measured ones, but small ones can be far off, and in four salts with nearly degenerate d orbitals Fe's Mössbauer splittings were mostly 1.6 to 3 times too large."}, "notes": ["The gradients are for atoms at rest. Vzz is the tensor's principal value of largest size. A coupling is the size of eQVzz/h, for the isotope's tabulated quadrupole moment Q (Stone, IAEA, INDC(NDS)-0833, 2021).", "The gradients are those of the magnetic state, whose order, uneven filling of the orbitals or slight distortion can give a site a gradient or an asymmetry that the structure's symmetry forbids. Where it makes a site's atoms differ, the largest is given. An NQR line leaves out the hyperfine field of that order, which would split it.", "The remaining notes are on the crystal's structure and ground state.", "r²SCAN can give a metal moments that are too large, or that the real one lacks, and can choose the wrong order."], "caution": "Some of these results are doubtful; see the notes after them.", "values": {"sites": {"Zr": {"Vzz_1e21_V_per_m2": 2.01, "asymmetry": 0.02, "isotope": "91Zr", "quadrupole_coupling_size_MHz": 8.55, "highest_NQR_line_MHz": 2.56}, "Nb": {"Vzz_1e21_V_per_m2": 7.35, "asymmetry": 0.0, "isotope": "93Nb", "quadrupole_coupling_size_MHz": 56.9, "highest_NQR_line_MHz": 9.48}, "Ga": {"Vzz_1e21_V_per_m2": -3.7, "asymmetry": 0.44, "Vzz_axis": "at right angles to c", "isotope": "69Ga", "quadrupole_coupling_size_MHz": 15.3, "highest_NQR_line_MHz": 7.89}}}, "structure": {"cell": {"a": 7.15, "c": 3.702}, "sites": [["Zr", "4g", 0.1774, 0.6774, 0], ["Nb", "2b", 0, 0, 0.5], ["Ga", "4h", 0.3753, 0.8753, 0.5]], "relaxed_in": "r²SCAN", "starting_structure": "a calculated one from the Alexandria database"}, "ground_state": {"method": "r²SCAN", "program": "our DFT code", "energy_above_hull_meV_per_atom": 50, "magnetic_order": "antiferromagnetic"}, "repeats": [{"of": "a calculation of field gradients", "report": ["Electric field gradients at Ga, by VASP in r²SCAN, for the crystal at rest. Vzz is the tensor's principal value of largest size, in 10²¹ V/m², and η its asymmetry. C_Q is the size of eQVzz/h, for ⁶⁹Ga, which has spin 3/2 and Q = +171 mb. Every atom is held where it was in our DFT code's calculation of the field gradients.", "Ga: Vzz = −3.22 at right angles to c and η = 0.56, so ⁶⁹Ga has C_Q = 13.3 MHz and its NQR line at 6.99 MHz.", "Vzz at other sites: Zr +1.94, Nb +7.33.", "In our tests in r²SCAN, gradients of over 10²¹ V/m² differed between the two codes by 2.5% in the median, and by 14% or more at one site in ten.", "The number of sites follows from the structure, which the repeat holds, so it isn't checked."]}], "notes_on_the_results": {"notes": ["By Löwdin's projections, Ga's p orbital along the axis of Vzz holds 0.95 electrons, and the two across it 0.83 each on average. These counts move charge from anions to cations, so they compare only between sites with like neighbours, and to about 0.03 electron. In our tests an imbalance of under 0.2 electron followed the gradient poorly.", "At Zr and Nb, a coarser mesh of k-points may change the gradient by up to a quarter, or by 0.04 × 10²¹ V/m² where it is small."]}, "run_times": {"this_property": ["Our DFT code, r²SCAN single point with electric field gradients, 2 runs (20 atoms, spin-polarised): 45 s (250 k-points) and 77 s (490 k-points) on 16 vCPUs (AMD EPYC).", "Our DFT code, r²SCAN single point (20 atoms, 250 k-points, spin-polarised): 51 s on 16 vCPUs (AMD EPYC).", "Together these used 46 vCPU-minutes."]}}